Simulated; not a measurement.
{"formula": "Ti4Cr2C3P3", "space_group": "C2/c", "property": "altermagnetism and spin splitting", "method": {"name": "r²SCAN", "program": "dft", "known_error": "Its classing of a given order agreed with a second analysis for all 137 antiferromagnets in our tests, so it is as sure as the calculated order and structure."}, "notes": ["In the calculated order, spins are opposed in all of the Cr–Cr pairs at 2.77 Å and in none at 3.53 Å. The real crystal's pattern can be another.", "The remaining notes are on the crystal's structure and ground state.", "r²SCAN puts the magnetic metals Cr, Fe and Co too low in energy beside many of their compounds, so one that has been made can seem unstable, most of all where that element is among its competing phases.", "r²SCAN can give a metal moments that are too large, or that the real one lacks, and can choose the wrong order."], "values": {"is_altermagnet": false, "largest_spin_moment_within_a_sphere_μB": 1.69, "best_other_order_less_best_altermagnet_meV_per_magnetic_atom": -116}, "structure": {"cell": {"a": 9.421, "b": 5.437, "c": 11.641, "beta": 105.6}, "sites": [["Ti", "8f", 0.1178, 0.0819, 0.1033], ["Ti", "8f", 0.2148, 0.0839, 0.3967], ["Cr", "8f", 0.0534, 0.4157, 0.9074], ["C", "4c", 0.25, 0.25, 0], ["C", "8f", 0.0835, 0.2491, 0.5], ["P", "4e", 0, 0.8962, 0.25], ["P", "8f", 0.1567, 0.4265, 0.2497]], "relaxed_in": "r²SCAN", "starting_structure": "a calculated one from the Open Quantum Materials Database"}, "ground_state": {"method": "r²SCAN", "program": "dft", "energy_above_hull_meV_per_atom": 65, "magnetic_order": "antiferromagnetic"}, "notes_on_the_results": {"notes": ["It isn't an altermagnet, since an inversion takes one spin's atoms to the other's, which makes the two spins' bands the same at every k-point. Of the orders that were searched, the best altermagnet lies 116 meV per Cr higher. That compares the best order of each sort on the structure and k-points of the search's rougher runs, and so leaves out what each gains by relaxing."]}}